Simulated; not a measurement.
{"formula": "BaNb8O14", "space_group": "Pbam", "property": "refractive index and optical absorption", "method": {"name": "r²SCAN by independent particles, moved to HSE06's gap, without excitons, local fields, phonons or spin–orbit coupling", "program": "dft", "known_error": "In our tests on 54 crystals with direct gaps over 1.2 eV, it missed the refractive index measured below the gap by 3% on average, while Abbe numbers were about a quarter too high, and absorption near the edge was often only half the measured."}, "caution": "Some of these results are doubtful; see the notes after them.", "values": {"refractive_index_at_long_wavelengths": 3.22, "electronic_permittivity": 10.3, "refractive_index_at_589_nm": 3.23, "refractive_index_at_589_nm_by_polarisation": {"along a": 3.24, "along b": 3.1, "along c": 3.53}, "birefringence_at_long_wavelengths": 0.415, "birefringence_at_589_nm": 0.43, "abbe_number": null, "onset_of_direct_absorption_at_1_per_μm_eV": 0.9, "onset_above_band_gap_eV": 0.04, "onset_of_direct_absorption_at_10_per_μm_eV": 1.67, "direct_absorption_at_589_nm_per_μm": 29, "efficiency_of_an_ideal_solar_cell_0.5_μm_thick_by_direct_absorption_percent": 26.6}, "structure": {"cell": {"a": 9.378, "b": 10.283, "c": 5.956}, "sites": [["Ba", "2a", 0, 0, 0], ["Nb", "4g", 0.119, 0.3351, 0], ["Nb", "4h", 0.1184, 0.8367, 0.5], ["Nb", "8i", 0.1238, 0.5763, 0.2311], ["O", "2b", 0, 0, 0.5], ["O", "2d", 0, 0.5, 0.5], ["O", "4g", 0.2431, 0.1553, 0], ["O", "4h", 0.2305, 0.6788, 0.5], ["O", "8i", 0.0063, 0.7534, 0.2477], ["O", "8i", 0.2435, 0.9126, 0.2508]], "relaxed_in": "r²SCAN", "starting_structure": "a calculated one from the Materials Project"}, "ground_state": {"method": "r²SCAN", "program": "dft", "energy_above_hull_meV_per_atom": 0, "magnetic_order": "none"}, "notes_on_the_results": {"notes": ["Every transition is moved up by 0.53 eV, which makes the least direct gap 0.86 eV, as in HSE06. That is also its band gap.", "The transition across r²SCAN's least direct gap, at Γ, is forbidden or nearly so: its Kane energy 2|p|²/m is under 0.01 eV. The first transition at that point whose mean Kane energy is 1 eV or more lies 1.01 eV higher.", "The polarisations' onsets lie close together: their spread, from where one reaches 1 per μm to where all do, is 0.04 eV.", "Up to 8 eV, the mean ε₂, smoothed, has peaks of 9.3 at 1.9 eV, 7.5 at 3.8 eV and 9.9 at 5.2 eV.", "Light of 589 nm lies above the direct gap, so the index there is the real part of a complex one, which we haven't tested and which can change fast with the wavelength. The mean index doesn't rise from 656 nm to 486, where it is 3.75 and 2.92, so it has no Abbe number.", "Sunlight (AM1.5G) offers 52.1 mA/cm² above the band gap of 0.86 eV, of which a film 500 nm thick on a mirror, with no reflection at its front, absorbs 50.1. With only the radiative loss of a perfect absorber with that gap, a film's efficiency would be 26.6%. That is as uncertain as the absorption near the edge.", "The shift exceeds the gap that it corrects, so the strength of the absorption near the edge is uncertain.", "The onsets share the error of HSE06's gap. In our tests on 27 semiconductors to which it gave under 1 eV, HSE06 missed the measured gap by 0.2 eV on average.", "The remaining notes are on the crystal's structure and ground state.", "In r²SCAN, a gap as narrow as this crystal's is often half the real one, or less."]}, "run_times": {"this_property": ["HSE06 single point with band energies (46 atoms, 45 k-points, bands at 1 k-point): 8.6 min on 32 vCPUs (Intel Xeon).", "HSE06 single point (46 atoms, 45 k-points): 6.8 min on 32 vCPUs (Intel Xeon).", "r²SCAN single point with independent-particle optics, 2 runs (46 atoms, 60 k-points): 35 s (1 k-point for the optics, 142 empty bands) and 15 min (218 empty bands) on 16 vCPUs (AMD EPYC).", "Together these used 12 vCPU-hours."]}}